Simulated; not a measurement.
{"formula": "C15H8O4", "space_group": "P-1", "property": "Bader charges", "method": {"name": "r²SCAN+rVV10, with Bader's analysis of the density", "program": "our DFT code", "known_error": "In our tests on over 100 crystals, our DFT code's and VASP's mean charges of an element differed by 0.01 e in the median, and by about 0.3 e at most, in perchlorates, where our DFT code's match a calculation with all the electrons."}, "notes": ["Sites are numbered by element in the order of the structure's list, and are given only where an element's atoms differ by 0.05 e or more.", "A Bader charge is not an oxidation state: in a salt it's usually smaller, and in an alloy it also counts how the atoms share the space.", "Our own script averages the atoms' charges, and gives any maximum of the density on a bond between two like atoms of a non-metal or metalloid to those atoms."], "caution": "The crystal's structure or ground state is in some doubt; see the notes after the results.", "values": {"mean_charges_e": {"C": 0.22, "H": 0.17, "O": -1.18}, "charges_of_unlike_sites_e": {"C1": 0.96, "C2": -0.02, "C3": -0.01, "C4": 1.01, "C5": -0.02, "C6": 0.64, "C7": -0.02, "C8": -0.05, "C9": -0.04, "C10": 0.02, "C11": -0.02, "C12": 1.0, "C13": -0.04, "C14": -0.03, "C15": -0.02, "H1": 0.11, "H2": 0.13, "H3": 0.1, "H4": 0.64, "H5": 0.08, "H6": 0.1, "H7": 0.09, "H8": 0.12}, "mean_basin_volumes_Å3": {"C": 9.4, "H": 5.6, "O": 17.2}}, "structure": {"cell": {"a": 6.743, "b": 8.01, "c": 10.67, "alpha": 86.38, "beta": 82.93, "gamma": 64.83}, "sites": [["C", "2i", 0.187, 0.36, 0.2967], ["C", "2i", 0.2145, 0.5135, 0.0918], ["C", "2i", 0.2156, 0.508, 0.2225], ["C", "2i", 0.2372, 0.6575, 0.8818], ["C", "2i", 0.2365, 0.6563, 0.0199], ["C", "2i", 0.243, 0.6482, 0.283], ["C", "2i", 0.2496, 0.8243, 0.679], ["C", "2i", 0.2548, 0.8156, 0.8096], ["C", "2i", 0.258, 0.7977, 0.0816], ["C", "2i", 0.2631, 0.7929, 0.2111], ["C", "2i", 0.2668, 0.9709, 0.6094], ["C", "2i", 0.2682, 0.9588, 0.0089], ["C", "2i", 0.2746, 0.9576, 0.8704], ["C", "2i", 0.2903, 0.11, 0.6698], ["C", "2i", 0.2928, 0.104, 0.7997], ["H", "2i", 0.1736, 0.2523, 0.2439], ["H", "2i", 0.1969, 0.4041, 0.046], ["H", "2i", 0.2326, 0.7151, 0.6331], ["H", "2i", 0.2184, 0.538, 0.4404], ["H", "2i", 0.2607, 0.978, 0.5081], ["H", "2i", 0.279, 0.9028, 0.2568], ["H", "2i", 0.3025, 0.2244, 0.615], ["H", "2i", 0.3043, 0.2144, 0.8474], ["O", "2i", 0.1794, 0.3519, 0.4129], ["O", "2i", 0.2256, 0.5313, 0.8279], ["O", "2i", 0.2472, 0.6457, 0.4072], ["O", "2i", 0.2642, 0.0904, 0.0637]], "relaxed_in": "r²SCAN+rVV10", "starting_structure": "a measured one from the Crystallography Open Database"}, "ground_state": {"method": "r²SCAN+rVV10", "program": "our DFT code", "energy_above_hull_meV_per_atom": 247, "magnetic_order": "none"}, "notes_on_the_results": {"notes": ["The remaining notes are on the crystal's structure and ground state.", "In our tests on crystals of molecules, so narrow a gap in r²SCAN+rVV10 was typically 25 to 40% narrower than HSE06's, which may itself be too narrow."]}, "run_times": {"this_property": ["Our DFT code, r²SCAN+rVV10 single point with Bader charges (54 atoms, 90 k-points): 47 s on 16 vCPUs (Intel Xeon)."]}}